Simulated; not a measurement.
{"formula": "ZnGa4As4S", "space_group": "R3m", "property": "point defect", "of": {"defect": "Li on Zn's site"}, "method": {"name": "r²SCAN supercell at one k-point, searched from several starting structures in PBEsol, corrected for its size, and set against HSE06's band edges", "program": "VASP 6.6.1, with our DFT code for the band edges and the permittivity, and pydefect 0.10.1 for the correction", "known_error": "Twenty-four acceptors' levels were 0.26 eV from measured ones on average, and mostly too deep; formation energies were 0.5 eV off for Schottky and Frenkel pairs, nearly all in halides, and a like calculation of neutral oxygen vacancies was 0.8 eV off."}, "notes": ["Charges from +1 to −1 were calculated, in a supercell of 70 atoms whose images lie 10.5 Å apart. There, at one mean-value k-point, away from Γ, VASP relaxed eight defect structures with PBEsol, and then, with r²SCAN, the best at each charge that the defect held. A relaxation stops, often at its first step in the second functional, once it is predicted to gain under 4 meV more in the first or 8 meV in the second, and that gain is counted. One that runs out of steps may have up to 50 meV left. The size correction (after Kumagai and Oba) uses a static permittivity of 12.3 to 12.8 by axis.", "Only the nearest neighbours are listed, so longer bonds may be left out."], "structure": {"cell": {"a": 3.977, "c": 48.6}, "sites": [["Zn", "3a", 0, 0, 0], ["Ga", "3a", 0, 0, 0.1994], ["Ga", "3a", 0, 0, 0.3978], ["Ga", "3a", 0, 0, 0.6003], ["Ga", "3a", 0, 0, 0.7985], ["As", "3a", 0, 0, 0.1486], ["As", "3a", 0, 0, 0.5496], ["As", "3a", 0, 0, 0.7477], ["As", "3a", 0, 0, 0.9505], ["S", "3a", 0, 0, 0.3501]], "relaxed_in": "r²SCAN", "starting_structure": "a calculated one, made by putting other elements into a structure from the Materials Project or the Crystallography Open Database and relaxing it with the learned potential PET-OMat"}, "values": {"host_band_gap_eV": 1.42, "stable_charges": [0, -1], "transition_levels": [{"charges": "0/-1", "above_valence_band_eV": 0.04, "below_conduction_band_eV": 1.39, "kind": "shallow acceptor"}], "formation_energy_with_fermi_level_at_valence_band_top_eV": {"0": 0.44, "-1": 0.48}, "formation_energy_with_fermi_level_in_mid_gap_eV": -0.23, "growth_for_these_energies": {"favours_the_defect": "most", "chemical_potentials_from_elements_at_0_K_eV": {"Li": -1.73, "Zn": -0.9}, "in_equilibrium_with": ["the phases into which the crystal would decompose, in its place", "elemental As", "solid GaAs from the Materials Project", "solid ZnS from the Materials Project", "solid Li₂S from the Materials Project", "solid LiGaS₂ from the Materials Project"]}}, "ground_state": {"method": "r²SCAN", "program": "our DFT code", "energy_above_hull_meV_per_atom": 22, "magnetic_order": "none"}, "notes_on_the_results": {"notes": ["Aligned by the mean electrostatic potential, HSE06's valence-band top lies 0.16 eV below r²SCAN's, and its conduction-band bottom 0.24 eV above r²SCAN's, whose gap is 1.02 eV with the supercell's settings. Unless it is said below, a deep level stays put while those edges move, so its depth changes by that edge's shift.", "The level (0/−1) is shallow: no deeper state of its hole was found by a search that began in PBEsol, and a hydrogen-like model with a calculated band mass of 0.43 free-electron masses binds it by roughly 0.037 eV.", "At a charge of −1, it has 3 S at 2.47 Å and 1 As at 2.51 Å, where Zn had 1 As at 2.41 Å and 3 S at 2.44 Å.", "These energies put the crystal 22 meV per atom above its competing phases of other formulas, which is within the functional's error, so it is taken as level with them, which narrows the chemical potentials' range or fixes them.", "With the Fermi level less than 0.95 eV below the conduction-band bottom its energy is below zero, so it would form until it had pushed the Fermi level back.", "The remaining notes are on the crystal's structure and ground state.", "At its size, the gap in r²SCAN is typically 20 to 40% too narrow, by our tests, and can be under half the real one."]}, "run_times": {"this_property": ["Our DFT code, r²SCAN single point (10 atoms, 49 k-points): 7 s on 4 vCPUs (Intel Xeon 6975P-C).", "Our DFT code, HSE06 single point with band energies (10 atoms, 100 k-points, bands at 2 k-points): 1.9 min on 16 vCPUs (AMD EPYC).", "Our DFT code, r²SCAN single point with band energies (10 atoms, 100 k-points, bands at 4 k-points): 11 s on 4 vCPUs (AMD EPYC).", "Our DFT code, r²SCAN DFPT Γ-point phonons, permittivity and Born charges with their ground state (10 atoms, 121 k-points, 484-point k-mesh for the density and further k-points of its own for the field's response): 3.0 min on 16 vCPUs (AMD EPYC).", "pydefect, finite-size charge corrections, 8 runs: 2 to 3 s each on 4 vCPUs (Intel Xeon), summing to 17 s.", "Its runs, timed or not, include those on the perfect crystal, and any on an element, but not those behind its hull of competing phases."]}}